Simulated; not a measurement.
{"formula": "Co2RhPt9", "space_group": "P4/mmm", "property": "magnetic ground state among collinear orders", "method": {"name": "r²SCAN", "program": "dft", "known_error": "On metals of V to Ni other than oxides and halides in our tests, it told rightly whether a magnet has a net moment or is an antiferromagnet in 82 of 96, made strong magnets' net moments 14% too large on average, and gave moments to 13 of 22 that have no magnetic order. Its competing phases and elements may have used any of our builds. Put on one zero, their energies agreed within 0.13 meV per atom in nine of ten, but about one magnetic run in fifty ended in another state."}, "notes": ["The moments are spins alone, and a site's is that within a sphere whose radius is about 0.4 of its atom's shortest bond.", "A label such as Pt1 counts that element's sites, in the structure's order.", "The values with spin–orbit coupling rest on a further run, with no atom moved and the spins started along c. All the others leave it out.", "r²SCAN puts the magnetic metals Cr, Fe and Co too low in energy beside many of their compounds, so one that has been made can seem unstable, most of all where that element is among its competing phases.", "Plain r²SCAN's moments in the antiferromagnetic metals that we tested were about right where the measured ones are large, but 1 to 2 μB too high where those are about 2 μB or less. Plain r²SCAN also gives moments, small or large, to many metals that have no magnetic order.", "The magnetic orders were compared without spin–orbit coupling, which is strong on Rh, and can change which is lowest."], "caution": "Some of these results are doubtful; see the notes after them.", "values": {"magnetic_order": "antiferromagnetic", "kind_of_order_is_decided_in_this_method": false, "net_moment_μB_per_formula_unit": 0.0, "site_moments_μB": {"Co": [2.33, -2.33], "Rh": [0.92, -0.92], "Pt1": [0.03, -0.03], "Pt3": [0.1, -0.1], "Pt4": [0.03, -0.03]}, "with_spin_orbit": {"sizes_of_spin_moments_μB": {"Co": 2.31, "Rh": 0.71}}, "without_it_on_the_same_k_points": {"sizes_of_spin_moments_μB": {"Co": 2.32, "Rh": 0.81}}, "list_of_orders": [{"order": "parallel spins", "energy_meV_per_magnetic_atom": 0}, {"order": "the ground state's order (spins opposed in 1/5 of the Co–Co pairs at 3.88 Å and all of the Co–Rh pairs at 3.89 Å)", "energy_meV_per_magnetic_atom": 6.6}, {"order": "spins opposed in 1/5 of the Co–Co pairs at 3.88 Å and none of the Co–Rh pairs at 3.89 Å", "energy_meV_per_magnetic_atom": 14.6}, {"order": "spins opposed in all of the Co–Co pairs at 3.88 Å and none of the Co–Rh pairs at 3.89 Å", "energy_meV_per_magnetic_atom": 70}]}, "structure": {"cell": {"a": 3.891, "c": 11.612}, "sites": [["Co", "2g", 0, 0, 0.3338], ["Rh", "1a", 0, 0, 0], ["Pt", "1c", 0.5, 0.5, 0], ["Pt", "2e", 0, 0.5, 0.5], ["Pt", "2h", 0.5, 0.5, 0.3358], ["Pt", "4i", 0, 0.5, 0.1703]], "relaxed_in": "r²SCAN", "starting_structure": "a calculated one from the Alexandria database"}, "ground_state": {"method": "r²SCAN", "program": "dft", "energy_above_hull_meV_per_atom": 5}, "notes_on_the_results": {"notes": ["By their coarse meshes of k-points, the list's energies can be several meV off.", "The magnetic order is undecided, since the lowest states are too close to rank with confidence. One of them has a net moment of 8.4 μB per formula unit, and the values are for another. Spins are opposed in all of the Co–Co pairs at 3.86 Å and in none at 3.89 Å. The spins form (001) layers 3.9 to 7.8 Å apart, two up and two down.", "This is the lowest state found from 15 collinear starts. The list's distances and energies, per Co, are from rougher runs with fewer k-points, on the structure relaxed from parallel spins. With the two compared states relaxed and with the full k-points, this state lies 3.5 meV per Co below parallel spins. The list leaves out further states, from +16.5 up."]}}